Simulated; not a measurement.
{"formula": "Ag4SiS4", "space_group": "C2", "property": "relaxed structure and formation energy", "method": {"name": "r²SCAN", "program": "dft", "known_error": "On compounds other than oxides and halides in our tests, it missed measured formation enthalpies by 0.06 eV per atom and volumes by 1.6% on average. Its competing phases and elements may have used any of our builds. Put on one zero, their energies agreed within 0.13 meV per atom in nine of ten, but about one magnetic run in fifty ended in another state."}, "notes": ["A learned potential took the relaxation's first steps, and DFT finished it. No distortion of lower symmetry was looked for, except any that an order of spins or orbitals brings, so the crystal may be unstable against one.", "The hull is built from a list of measured and predicted phases of these elements, in the same method. Most of those were relaxed by a learned potential and then loosely by DFT, which in a few left the potential's cell as it was.", "In our tests the cohesive energies of 22 transition metals missed by 0.4 eV per atom on average, and a compound carries its elements' errors in proportion.", "A label such as Ag1 counts that element's sites, in the structure's order.", "The formation energy is relative to fcc Ag, diamond Si and orthorhombic S₈.", "Our list of phases has no other structure of this formula, so none was compared.", "r²SCAN puts Cu's and Ag's filled d levels too high, so such a compound's gap is typically 0.6 to 1.1 eV too narrow, and can close."], "values": {"formation_energy_eV_per_atom": -0.288, "energy_above_hull_meV_per_atom": 87, "cohesive_energy_eV_per_atom": 3.39, "band_gap_eV": 0.77, "gap_is_direct": false, "least_direct_gap_eV": 1.16, "density_g_per_cm3": 5.26, "volume_Å3_per_atom": 20.6, "magnetic_order": "none", "dimensions_of_bonding": 3, "is_polar": true, "nearest_neighbours_Å": {"Si–S": 2.14, "Ag–S": 2.5}, "neighbours": {"Ag1": "4 S (2 at 2.65 and 2 at 2.67 Å), 1 Si at 3.12 Å and 2 Ag at 3.19 Å [AgS₄, with angles of 83, 85, 120 and 127°]", "Ag2": "4 S (2 at 2.50 and 2 at 2.76 Å) and 2 Ag at 2.82 Å [AgS₄, with angles of 86, 98, 113 and 152°]", "Ag3": "4 S at 2.62 to 2.81 Å and 3 Ag (1 at 2.82, 1 at 2.83 and 1 at 3.19 Å) [AgS₄, all to one side, with angles of 77 to 166°]", "Si": "4 S (2 at 2.14 and 2 at 2.16 Å) [SiS₄ tetrahedron, angles 104 to 115°]", "S1": "1 Si at 2.14 Å and 4 Ag at 2.62 to 2.76 Å", "S2": "1 Si at 2.16 Å and 4 Ag at 2.50 to 2.81 Å"}, "shortest_distances_of_other_pairs_Å": {"Ag–Si": 3.09}, "lowest_mixture_of_other_formulas": [{"formula": "Ag10Si3S11", "space_group": "P-1", "share_of_atoms": 0.762, "formation_energy_eV_per_atom": -0.4, "structure_is_from": "the Materials Project"}, {"formula": "Ag8SiS6", "space_group": "Pna2_1", "share_of_atoms": 0.238, "formation_energy_eV_per_atom": -0.295, "structure_is_from": "the Materials Project"}], "energy_above_that_mixture_meV_per_atom": 87}, "structure": {"cell": {"a": 11.273, "b": 6.358, "c": 6.04, "beta": 121.05}, "sites": [["Ag", "2a", 0, 0, 0], ["Ag", "2b", 0, 0.4068, 0.5], ["Ag", "4c", 0.1456, 0.0233, 0.6143], ["Si", "2a", 0, 0.5085, 0], ["S", "4c", 0.1264, 0.6902, 0.3415], ["S", "4c", 0.1464, 0.3121, 0.9682]], "relaxed_in": "r²SCAN", "before_relaxation": {"source": "a calculated one from the Alexandria database", "space_group": "C2", "cell": {"a": 11.472, "b": 6.369, "c": 6.067, "beta": 121.27}, "sites": [["Ag", "2a", 0, 0, 0], ["Ag", "2b", 0, 0.4155, 0.5], ["Ag", "4c", 0.1467, 0.0276, 0.6139], ["Si", "2a", 0, 0.5081, 0], ["S", "4c", 0.1277, 0.6902, 0.3428], ["S", "4c", 0.1457, 0.312, 0.9696]]}}, "notes_on_the_results": {"notes": ["Through their 4 S, Ag1 and Ag2 each share edges with 2 Si, and corners with 12 Ag (Ag–S–Ag 64 to 132°). Through its 4 S, Ag3 shares an edge with 1 Si, and corners with 12 Ag (Ag–S–Ag 64 to 133°) and 2 Si. Through its 4 S, Si shares edges with 6 Ag, and corners with 4 Ag.", "No moments survive from a start with parallel spins.", "The band gap is indirect, from the zone-boundary point k = (0.5, 0.5, −0.5) to Γ. The least direct gap lies at the zone-boundary point k = (0.5, 0.5, −0.5). Here k is in the reciprocal axes of the conventional cell."]}, "run_times": {"relaxation_and_ground_state": ["The learned potential PET-MAD, first guess at the structure, which DFT may not use (9 atoms): 17 s on 4 vCPUs (AMD EPYC).", "r²SCAN single point, 3 runs (9 atoms): from 15 s (48 k-points, spin-polarised) to 24 s (6×6×6 k-mesh) on 4 vCPUs (AMD EPYC), summing to 62 s.", "r²SCAN relaxation (9 atoms, 120 k-points, 6 steps): 12 s on 16 vCPUs (AMD EPYC).", "r²SCAN single point with band energies (9 atoms, 5×5×5 k-mesh, bands at 164 k-points): 22 s on 16 vCPUs (AMD EPYC).", "r²SCAN single point with band energies (9 atoms, 5×5×5 k-mesh, bands at 13 k-points): 17 s on 4 vCPUs (AMD EPYC).", "Together these used 15 vCPU-minutes."]}}